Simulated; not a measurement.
{"formula": "MgIn2Te2Se2", "space_group": "C2", "property": "band gap", "method": {"name": "HSE06, without phonons or spin–orbit coupling, but for the values that name the coupling", "program": "dft", "known_error": "In our tests on 150 semiconductors to which it gave 1 to 4 eV, HSE06 missed the measured gap by 0.3 eV on average, and was up to about 1 eV too narrow in ionic ones."}, "notes": ["The change that spin–orbit coupling makes to the gap is from HSE06 made self-consistent with it.", "In our tests on 16 gaps under 4 eV, HSE06 with the coupling was 0.2 eV narrower than measured on average, and it can be 1 eV narrower in an ionic crystal."], "structure": {"cell": {"a": 8.548, "b": 11.88, "c": 6.066, "beta": 133.76}, "sites": [["Mg", "2a", 0, 0, 0], ["In", "2a", 0, 0.5098, 0], ["In", "2b", 0, 0.2686, 0.5], ["Te", "4c", 0.225, 0.6492, 0.5089], ["Se", "4c", 0.2443, 0.8795, 0.9829]], "relaxed_in": "r²SCAN+rVV10", "starting_structure": "a calculated one, made by putting other elements into a structure from the Materials Project or the Crystallography Open Database and relaxing it with the learned potential PET-OMat"}, "values": {"band_gap_eV": 1.9, "gap_type": "direct", "valence_top_at": "Γ", "conduction_bottom_at": "Γ", "least_direct_gap_eV": 1.9, "band_gap_with_spin_orbit_eV": 1.74, "least_direct_gap_with_spin_orbit_eV": 1.74}, "ground_state": {"method": "r²SCAN+rVV10", "program": "dft", "energy_above_hull_meV_per_atom": 41, "band_gap_eV": 1.54, "band_gap_with_spin_orbit_eV": 1.41, "magnetic_order": "none"}, "run_times": {"this_property": ["HSE06 single point with band energies (7 atoms, 45 k-points, bands at 5 k-points): 33 s on 16 vCPUs (AMD EPYC).", "HSE06 single point (7 atoms, 16 k-points): 9 s on 16 vCPUs (AMD EPYC).", "HSE06+SOC single point (7 atoms, 16 k-points): 45 s on 16 vCPUs (AMD EPYC).", "Together these used 23 vCPU-minutes."]}}